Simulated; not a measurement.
{"material": "amorphous InGaZnO₄", "defect": "interstitial Mg", "method": "These results are calculated by density functional theory, in the hybrid HSE06 unless a key names another functional. The film is modelled by 6 periodic cells, with no surface, which were chosen from 8 for a low energy and a wide gap. First the learned potential PET-MAD-S 1.6 quenched them from the melt at about 60 K/ps, with springs to keep hot anions from pairing. r²SCAN then aged each by keeping whichever of over 100 local disturbances lowered it, and r²SCAN+rVV10 relaxed it to zero stress. Plain r²SCAN then relaxed its atoms once more. Each site is a random hollow of a cell. The film only relaxes about the defect, and isn't melted or annealed with it, so an impurity that was there during growth may be bonded otherwise. The search can move the defect by a bond or more, and to another place at each charge. Our plane-wave PAW DFT code relaxed each charge at fixed volume and spin, first in r²SCAN (500 eV) from distorted starts and from the neighbouring charges' structures, and then in HSE06 (450 eV) from the best of those, at the k-point (¼, ¼, ¼), with Γ too for the band edges. Spin–orbit coupling and zero-point motion are left out. Charged cells have Kumagai and Oba's correction, and vertical levels that of Gake et al., both in our own code, with the film's dielectric constants from perturbation theory in r²SCAN, at Γ in one to three of its cells.", "known_error": "In our tests, mostly on vacancies, H and main-group guests in oxides and nitrides, a site's thermodynamic level in HSE06 moved by 0.05 eV in VASP at the same structures (root mean square), by 0.2 in a cell four times as large, and by 0.2 with 60% more starts, which moved a mean of six sites by 0.1. Most hardly moved, and a few by 1 eV or more. Those starts moved HSE06's vertical levels by 0.4 eV, and formation energies in both HSE06 and r²SCAN by 0.2, apart from two sites in Si₃N₄. Where we compared them, HSE06's gaps of such cells lay from about 1.5 eV under measured ones (SiO₂ and AlN) to about 1 over (Nb₂O₅), so whether a level near an edge is in a real film's gap isn't settled.", "check_against_measurements": "In HSE06, eleven vertical levels in amorphous oxides were 0.9 eV from measured absorption, photoemission and detrapping energies (root mean square), which misses our bar of 0.6, though an absorption also has the attraction that these leave out. The error in a change was 1.2 eV, against 2.1 for predicting none. HSE06's thermodynamic levels in two silicate glasses failed against redox potentials in melts: under 80% of pairs were in order, and changes were worse than predicting none. A melt compensates each charge and these cells don't, and the errors follow the defect's charge, by about 1 eV for each unit.", "definitions": "A level is the Fermi level at which two relaxed charges are equal in energy, whatever barrier lies between them. A vertical level keeps the atoms of its first charge, and has no attraction between electron and hole. Each method's edges are its own highest filled and lowest empty levels of the same cell with nothing added. They can be tail states, and they and the film's own traps can lie on the miscoordinated atoms that a fast quench leaves. U is the level at which a charge gains an electron less that at which it loses one. It is given only at sites where every carrier is on or beside the defect, and the spin on the Mg changes in both steps with no bond between anions made or broken, so its mean needn't be the difference of the mean levels. A carrier counts as spread if under about half of it lies in a sphere of 15 atoms' volume. So small a cell can't hold a shallow, hydrogen-like state. A state with no unpaired electron is spin-restricted. Each method has its own state of each charge, which is the lowest that it found, except that one with a spread carrier has to be 0.7 eV lower to count, and one with a carrier trapped elsewhere 0.5 eV. Charges that weren't tried can be lower, as the film itself can trap further carriers. A bond is any contact within 0.45 Å of the covalent radii's sum that no third atom bridges at over 80°. Formation energies have the Fermi level at the method's own valence edge, and exchange atoms with hcp Mg. They leave out what the glass itself gained, where undoing the defect shows a gain. If the Mg held all the change, its formal valence would be the charge. An atom's spin or share is that in its Voronoi cell.", "charges_tried": ["+2", "+1", "0"], "site": "1 of 6", "place_angstrom": [9.47, 9.91, 6.89], "the_host_cells_atoms_by_number_of_bonds_in_r2scan": {"Ga": {"4": 6, "5": 8, "6": 1}, "In": {"5": 6, "6": 9}, "O": {"2": 1, "3": 20, "4": 38, "5": 1}, "Zn": {"4": 11, "5": 3, "6": 1}}, "structure_before_relaxing_made_from_the_r2scan_host": {"lattice_angstrom": [[10.942, -0.154, -0.306], [-0.154, 10.827, 0.158], [-0.302, 0.157, 10.75]], "positions_angstrom": {"Ga1": [3.92, 10.62, 8.98], "Ga2": [4.67, 2.75, 1.48], "Ga3": [8.18, 0.43, 5.32], "Ga4": [5.01, 9.77, 6.33], "Ga5": [0.41, 10.18, 9.8], "Ga6": [4.98, 7.7, 8.51], "Ga7": [7.88, 6.59, 10.1], "Ga8": [2.89, 10.76, 1.01], "Ga9": [5.82, 5.01, 3.67], "Ga10": [0.45, 5.38, 10.34], "Ga11": [8.26, 3.6, 6.56], "Ga12": [8.92, 6.56, 2.73], "Ga13": [6.26, 7.88, 3.9], "Ga14": [7.44, 6.81, 6.64], "Ga15": [8.37, 9.06, 1.46], "In16": [-0.2, 1.94, 5.29], "In17": [5.55, 2.37, 5.08], "In18": [5.66, 10.84, 2.97], "In19": [5.35, 5.43, 0.11], "In20": [1.69, 7.91, 7.05], "In21": [1.86, 0.28, 6.72], "In22": [2.35, 1.67, 3.27], "In23": [3.07, 6.03, 2.58], "In24": [0.12, 4.09, 2.6], "In25": [2.75, 7.51, -0.29], "In26": [2.45, 4.02, 5.53], "In27": [0.57, 8.9, 2.4], "In28": [7.82, 9.44, 8.82], "In29": [8.68, 3.73, 10.2], "In30": [10.15, 1.23, 0.97], "O31": [9.84, 9.07, 9.24], "O32": [10.08, 5.34, 3.38], "O33": [4.79, 6.64, 4.02], "O34": [7.09, 9.92, 10.76], "O35": [3.82, 6.34, 9.24], "O36": [3.52, 3.52, 7.54], "O37": [9.29, 3.31, 8.1], "O38": [1.39, 9.42, 11.23], "O39": [9.79, 8.13, 3.26], "O40": [4.58, 4.26, 5.17], "O41": [9.6, 5.67, 9.81], "O42": [1.33, 4.12, 9.21], "O43": [6.87, 3.57, 4.03], "O44": [8.33, 0.29, 7.45], "O45": [0.33, 1.56, 7.42], "O46": [2.93, 1.9, 1.26], "O47": [1.66, 6.07, 0.93], "O48": [4.3, 7.04, 1.15], "O49": [4.81, 9.42, 4.46], "O50": [6.53, 3.07, 7.01], "O51": [3.78, 11.0, 7.17], "O52": [2.11, 4.25, 3.4], "O53": [8.77, 2.26, 5.42], "O54": [2.21, -0.34, 2.62], "O55": [9.93, 10.03, 1.48], "O56": [2.04, 1.89, 5.3], "O57": [8.43, 5.36, 6.09], "O58": [6.29, 0.52, 5.81], "O59": [7.02, 4.96, 10.36], "O60": [2.82, 0.84, 9.75], "O61": [5.72, 6.28, 7.21], "O62": [6.14, 7.41, 10.08], "O63": [4.22, 3.69, 10.53], "O64": [6.76, 8.94, 2.45], "O65": [2.45, 5.96, 6.43], "O66": [1.06, 6.87, 9.0], "O67": [7.18, 8.17, 5.47], "O68": [4.83, 4.52, 2.15], "O69": [5.95, 9.24, 7.88], "O70": [6.26, 1.79, 1.43], "O71": [7.18, 6.3, 3.23], "O72": [4.48, 1.68, 3.42], "O73": [1.47, 9.47, 5.53], "O74": [0.13, 1.08, 10.25], "O75": [8.47, 7.42, 11.72], "O76": [7.66, 0.65, 3.5], "O77": [-0.36, 7.47, 6.56], "O78": [9.75, 10.63, 5.23], "O79": [3.97, 8.96, 9.68], "O80": [1.44, 9.65, 8.36], "O81": [11.18, 1.84, 2.84], "O82": [5.44, 1.08, 9.13], "O83": [4.58, 10.18, 1.33], "O84": [0.31, 4.06, 5.92], "O85": [2.0, 7.68, 3.3], "O86": [8.15, 7.33, 8.29], "O87": [9.11, 3.06, 1.6], "O88": [3.84, 8.24, 6.88], "O89": [8.72, 1.49, -0.64], "O90": [0.32, 3.55, 0.58], "Zn91": [0.23, 3.51, 7.78], "Zn92": [1.79, 2.4, -0.31], "Zn93": [9.68, 1.3, 8.42], "Zn94": [5.19, 4.44, 7.19], "Zn95": [7.72, 2.47, 2.73], "Zn96": [6.65, 0.99, 10.67], "Zn97": [2.66, 5.19, 8.29], "Zn98": [6.65, 1.21, 7.69], "Zn99": [10.31, 8.85, 5.02], "Zn100": [5.57, 8.6, 0.63], "Zn101": [10.29, 5.62, 5.32], "Zn102": [4.0, 2.49, 9.1], "Zn103": [2.89, 9.17, 4.14], "Zn104": [4.2, 6.64, 5.83], "Zn105": [10.15, 7.34, 8.29], "Mg106": [9.47, 9.91, 6.89]}}, "gap_in_hse06_ev": 2.77, "gap_in_r2scan_ev": 1.57, "levels": [{"charges": "+2/+1", "above_valence_edge_in_hse06_ev": null, "below_conduction_edge_in_hse06_ev": null, "notes_on_hse06": ["Here there is no value, as a carrier is spread over the cell at charge +1."]}, {"charges": "+1/0", "above_valence_edge_in_hse06_ev": null, "below_conduction_edge_in_hse06_ev": null, "notes_on_hse06": ["Here there is no value, as a carrier is spread over the cell at charge +1 and 0."]}], "states_in_hse06": [{"charge": "+2", "unpaired_electrons": 0, "lowest_of_the_charges_tried_at_fermi_levels": "throughout the gap", "formation_energy_in_r2scan_ev": -6.04, "correction_included_in_hse06_ev": 0.81, "bonds_of_the_added_Mg": "O at 1.95, O at 2.02, O at 2.02, O at 2.05, O at 2.34 Å", "unpaired_electrons_tried_in_either_method": [0], "starts": {"HSE06": 1, "r²SCAN": 6}, "largest_force_ev_per_angstrom": 0.011, "relaxed_positions_of_atoms_that_moved_over_0.15_angstrom": {"Ga1": [4.18, 10.55, 8.87], "Ga2": [4.61, 2.82, 1.36], "Ga3": [8.23, 0.55, 4.88], "Ga4": [5.25, 9.58, 6.22], "Ga5": [0.59, 10.3, 9.75], "Ga15": [8.42, 8.99, 1.6], "In17": [5.42, 2.32, 5.16], "In21": [2.16, 0.33, 6.58], "In27": [0.61, 8.94, 2.25], "In28": [7.76, 9.37, 9.01], "In29": [8.74, 3.8, 10.39], "In30": [9.66, 1.15, 1.61], "O31": [9.92, 9.27, 8.94], "O37": [9.22, 3.2, 8.21], "O39": [9.69, 8.19, 3.15], "O44": [8.45, 0.26, 7.74], "O45": [0.38, 1.38, 7.28], "O51": [4.02, 10.99, 7.03], "O58": [6.52, 0.42, 5.56], "O60": [2.92, 0.69, 9.63], "O67": [6.8, 8.15, 5.63], "O69": [5.92, 9.37, 7.99], "O71": [7.15, 6.29, 3.38], "O72": [4.47, 1.52, 3.54], "O76": [7.98, 0.72, 3.05], "O78": [9.67, 10.51, 5.3], "O80": [1.24, 9.75, 8.09], "O84": [0.32, 4.04, 6.07], "O87": [9.09, 3.27, 1.8], "O89": [8.66, 1.58, -0.2], "O90": [0.24, 3.73, 0.65], "Zn91": [0.18, 3.28, 7.91], "Zn92": [1.6, 2.49, -0.13], "Zn93": [9.45, 1.34, 8.99], "Zn95": [7.49, 2.76, 2.61], "Zn98": [6.72, 1.08, 7.55], "Zn99": [10.47, 8.77, 4.81], "Mg106": [10.05, 10.38, 7.22]}}, {"charge": "+1", "unpaired_electrons": 1, "carriers": "some spread over the cell", "bonds_of_the_added_Mg": "O at 1.95, O at 2.02, O at 2.02, O at 2.05, O at 2.32 Å", "atoms_with_most_spin": [{"atom": "In27", "spin": 0.03, "from_the_added_atom_angstrom": 5.7, "bonds": "O at 2.06, O at 2.10, O at 2.20, O at 2.21, O at 2.33 Å"}], "unpaired_electrons_tried_in_either_method": [1], "starts": {"HSE06": 2, "r²SCAN": 10}, "largest_force_ev_per_angstrom": 0.011, "relaxed_positions_of_atoms_that_moved_over_0.15_angstrom": {"Ga1": [4.18, 10.55, 8.87], "Ga3": [8.23, 0.54, 4.88], "Ga4": [5.25, 9.58, 6.21], "Ga5": [0.59, 10.3, 9.75], "Ga15": [8.42, 8.99, 1.61], "In17": [5.41, 2.32, 5.16], "In21": [2.16, 0.33, 6.58], "In27": [0.61, 8.93, 2.24], "In28": [7.76, 9.38, 9.02], "In29": [8.74, 3.8, 10.39], "In30": [9.66, 1.15, 1.61], "O31": [9.92, 9.26, 8.94], "O37": [9.22, 3.21, 8.21], "O39": [9.66, 8.19, 3.15], "O43": [6.77, 3.53, 4.13], "O44": [8.45, 0.26, 7.74], "O45": [0.38, 1.38, 7.28], "O51": [4.03, 10.99, 7.03], "O58": [6.51, 0.42, 5.57], "O60": [2.93, 0.69, 9.62], "O67": [6.8, 8.16, 5.62], "O69": [5.92, 9.37, 7.99], "O71": [7.14, 6.28, 3.39], "O76": [7.98, 0.71, 3.05], "O78": [9.67, 10.5, 5.31], "O80": [1.23, 9.75, 8.08], "O83": [4.68, 10.24, 1.23], "O84": [0.32, 4.04, 6.07], "O87": [9.09, 3.28, 1.8], "O89": [8.66, 1.58, -0.21], "O90": [0.24, 3.74, 0.65], "Zn91": [0.18, 3.29, 7.91], "Zn92": [1.6, 2.5, -0.13], "Zn93": [9.46, 1.35, 8.98], "Zn95": [7.49, 2.76, 2.62], "Zn98": [6.72, 1.09, 7.55], "Zn99": [10.47, 8.77, 4.81], "Mg106": [10.05, 10.37, 7.22]}}, {"charge": "0", "unpaired_electrons": 0, "carriers": "some spread over the cell", "bonds_of_the_added_Mg": "O at 1.95, O at 2.02, O at 2.02, O at 2.05, O at 2.32 Å", "other_minima": [{"uncorrected_energy_over_this_in_hse06_ev": 0.8, "unpaired_electrons": 2, "carriers": "some trapped elsewhere in the film"}], "unpaired_electrons_tried_in_either_method": [0, 2], "starts": {"HSE06": 2, "r²SCAN": 19}, "largest_force_ev_per_angstrom": 0.011, "relaxed_positions_of_atoms_that_moved_over_0.15_angstrom": {"Ga1": [4.19, 10.56, 8.87], "Ga3": [8.23, 0.54, 4.89], "Ga4": [5.25, 9.58, 6.21], "Ga5": [0.59, 10.3, 9.75], "Ga15": [8.43, 8.98, 1.61], "In17": [5.39, 2.32, 5.17], "In21": [2.16, 0.33, 6.58], "In27": [0.62, 8.91, 2.23], "In28": [7.76, 9.38, 9.02], "In29": [8.74, 3.8, 10.38], "In30": [9.66, 1.14, 1.6], "O31": [9.92, 9.26, 8.94], "O37": [9.22, 3.22, 8.21], "O39": [9.63, 8.19, 3.16], "O43": [6.77, 3.52, 4.14], "O44": [8.45, 0.27, 7.74], "O45": [0.37, 1.38, 7.29], "O51": [4.03, 10.98, 7.03], "O58": [6.51, 0.42, 5.58], "O60": [2.93, 0.68, 9.61], "O67": [6.8, 8.17, 5.62], "O69": [5.93, 9.37, 8.0], "O71": [7.14, 6.28, 3.4], "O76": [7.98, 0.71, 3.05], "O78": [9.66, 10.5, 5.31], "O80": [1.23, 9.75, 8.08], "O83": [4.69, 10.25, 1.22], "O84": [0.32, 4.04, 6.08], "O87": [9.09, 3.29, 1.79], "O89": [8.66, 1.58, -0.22], "O90": [0.24, 3.75, 0.64], "Zn91": [0.18, 3.3, 7.91], "Zn92": [1.59, 2.51, -0.13], "Zn93": [9.46, 1.36, 8.97], "Zn95": [7.5, 2.75, 2.63], "Zn98": [6.73, 1.1, 7.55], "Zn99": [10.46, 8.77, 4.8], "Mg106": [10.05, 10.36, 7.22]}}]}